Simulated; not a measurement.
{"film": "NiSi2", "face": "NiSi₂(111)", "precursor": "Ni(CO)4", "co_reactants": ["Si2Cl6", "H2"], "about": "A calculated cycle of thermal atomic layer deposition (ALD), in growth on one face of the film itself, so it says nothing of nucleation on another material. Its values are calculated, and use a measurement only where they say so. The precursor and the process may never have been tried, and volatility wasn't calculated. * marks an adsorbed species, (g) a gas and (s) a solid. Formulas show which atoms are joined, and no multiple bonds.", "caveat": "In rev-vdW-DF2's tests of this slab with Cl, CO and an adatom, a finer k-mesh than the energies' moved an energy of adsorption by up to 0.02 eV (2.5%), a wider cell (where the site was the same) by 0.009 eV (1.1%), and more held layers by 0.01 eV (1.2%), where the percentages are of those energies' mean size.", "series": ["Thermal ALD on NiSi₂(111) with Si2Cl6 and then H2, in which the metal's precursor changes", "Thermal ALD on NiSi₂(111) from Ni(CO)4, in which the co-reactant changes", "Thermal ALD from Ni(CO)4 and Si2Cl6 and then H2, in which the film or its face changes"], "conditions": "Ni(CO)4 at 10 Pa for 2 s, then Si2Cl6 at 100 Pa for 10 s, then H2 at 100 Pa for 10 s, each followed by 5 s in vacuum.", "method": {"slab": "The slab was cut from the crystal at rev-vdW-DF2's lattice (a = 5.437 Å), and is 10.9 Å thick, with its lowest 50% of atoms held and Si outermost. In rev-vdW-DF2 it had the lowest surface energy of 18 endings of 9 low-index faces that aren't polar, each in its smallest cell, at chemical potentials midway between those of the film's equilibria with its two neighbouring solids.", "dft": "Plane-wave PAW DFT in our DFT code. Each adsorbed fragment and each step was calculated alone on a slab about 11 to 14 Å wide. Learned potentials proposed poses and paths, and rev-vdW-DF2 gave the structures and the adsorbates' harmonic vibrations. r²SCAN+rVV10, optB88-vdW and RPBE are single points on those. optB88-vdW is close kin to rev-vdW-DF2, so their agreement shows little. RPBE has no dispersion, and can leave a molecule unbound on those structures, which acts as a false barrier to its landing, so its kinetics means little for bulky precursors.", "network": "The steps were listed by rule: the loss of each ligand, the scissions of small fragments, chosen transfers of H and of ligands, and the ways to volatile products. A step outside that list may be faster. A metal complex or silane that any of our cycles doses is taken only in the pose in which it lands, even where a step makes it on the face. Some have a form that is lower by 0.2 to about 2 eV, so such a step can be far too slow. No step here joins C* to C2*, which can matter. ", "rates": "Harmonic transition-state theory, on the adsorbates' own modes less a saddle's lowest, with those under 50 cm⁻¹ raised to that, and ideal gases with their full entropy. There's no tunnelling, and equivalent paths count once. Diffusion and a molecule's landing in its adsorbed state are assumed to have no barrier. An atom joins or leaves a solid, with no barrier, as a bare adatom. On a flat face a lone one usually lies well above the solid, so the last ligand may leave more easily at a real step or island. A metal atom can also do so with one of the face's O, as at a kink, and in a further run with one halogen. Either can give etching, which may or may not be real. Where DFT's layers of a compound film's own elements, or of Al or Zn, gather into islands, atoms also pass straight between those and the solids, which can speed etching as well as growth, though a step's values are a lone adatom's. Other atoms first have to leave theirs.", "simulation": "Our own mean-field rate equations, with 15 sites a nm² and nothing fitted to measurements, ran from the clean face for up to 100 cycles. Residues can go on building up for thousands, so even a growth that isn't marked as still changing may later fall, or stop. By-products never return, one with a metal, Si or B but no C or H leaves no faster than its vapour pressure in that functional allows (where it isn't also a reactant, and the calculated solids and 100 Pa of O2 can make it up; RPBE's is often many powers of ten above the others', and can give false etching), and the face keeps its structure. In a cycle, residues stay on top and block the face, and a solid that their chemical potentials favour is only noted. The precursor was also run by itself, on the steps that all its cycles on this face share, and once more with its metal's carbides, nitrides, oxides and phosphides free to grow and one atomic layer of the film within reach. Any carbon of its own can also become graphite, with no barrier, in a third such run, and in no other. In those three its own O, and its N except on a nitride, are crowded as its other fragments are. No other solid has a surface of its own, so the model can miss the growth of an oxide that ends a real window. The cycles ended sooner only where they repeated exactly, or were very slow to integrate. Any others are marked as still changing if their deposit varied by over 5% plus 0.005 atoms a nm² in the last 30, unless they swing. A swing's mean can depend on the time steps. The metal and each calculated compound of the film's two elements can grow, with no barrier to nucleation or to mixing, though a bare metal atom reaches a compound only through its pure solid, and one atomic layer of the earlier film can react in each cycle, or in the whole of a reactant's run by itself. Many windows rest on that depth. Si or B that nothing takes up stays adsorbed, so its dose limits itself by assumption. Bare foreign adatoms that are under 1e-20 a site name no solid, unless the face also holds islands of them, or bare carbon chains.", "crowding": "A fragment's binding weakens as in DFT's layers of it, or of one with the same two or more atoms other than H, and steeply beyond the densest, which a small cell can make too sharp for a large ligand. Any other, and NH3, is raised by the layer's spreading pressure times its van der Waals footprint, and if it's volatile by at most its binding. Any attraction in DFT's layers is left out, unless single atoms gather into islands. A gas with a calculated vapour pressure counts as volatile above 1e-4 Pa, a sharp switch that can itself start or stop the growth. Only this cycle's own layers lend their curves, so another cycle on this face may crowd the same fragment differently. A molecule that may lie on top of the layer takes almost no room, so one that evaporates slowly can pile up past a layer. A metal complex's saddle is raised as its reactants are, and any other by the mean of its two sides. There are no hydrogen bonds between unlike species, so NH3 and H2O are hindered too much. In 5678 of our rev-vdW-DF2 calculations of a fragment or a saddle in a layer of another, made after this rule was chosen, the mean rise was 0.52 eV, and 0.80 eV by this rule, whose mean error was 0.50 eV (77% of the rises' mean size). 40% of those layers were of O, CO, Cl or F, and 75% on pure metals. A full layer can jam, since a step's products need their whole size in it, which can give a false lack of growth. Growth can be very sensitive to those sizes: making one residue 7% smaller cut one cycle's a hundredfold, and giving fragments that differ only in H their own sizes, in place of one, moved some onsets by over 200 K, in several functionals alike. The model also assumes that H crowds only H, that bare metal atoms crowd only each other, that a co-reactant's own O, N, halogen, Si, B, Al or Zn species crowd only each other (but for O beside a halide or oxide precursor), and that all the rest crowd each other. In DFT's layers those groups do crowd each other. The assumption stands in for a real layer's defects and for reactions on top of it, so the groups' amounts can add up to more than a real face holds. One further run has a single group."}, "checks_against_measurements": ["This model missed our pass mark against published processes (70% of each outcome right, and temperatures within 50 K, better than guessing their median and 75% in order). So did an earlier version, whose cases guided its changes. It ran at its own doses, on flat faces, and is fitted to no case, but wasn't built blind to any. Growth counted, self-limited or not, at any temperature that the paper tried, unless one foreign solid stayed favoured. The figures are rev-vdW-DF2's. Its new cases are too few for a pass. Of 6 processes that grew the metal, it grew it in 3, but all of those are just old cases with one more dose. In 6 that grew an oxide or a nitride, it grew no metal, but nothing else either. For 7 precursors, its temperatures of decomposition were a mean 219 K from the published ones (42% of the absolute temperature; +162 K with its sign), or 120 K (23%; +40 K) if their carbon can become graphite, against 85 K for guessing their median. Many of the published ones are only upper bounds, and one is disputed. On the old cases, which are no test of the changes, it grew the metal in 19 of the 24 that did (RPBE in 4, and rev-vdW-DF2 in 2 if every adsorbate crowds every other), and wrongly in 3 of the 11 that didn't. It was off by 78 K (16%; +58 K) in 18 lowest reported temperatures of growth, against 47 K for guessing, and by 267 K (50%; +255 K) in 8 of decomposition, or 126 K (24%; +37 K) with graphite, against 86 K. Temperatures outside 50 to 650 °C count as those ends, and without graphite 9 of the 15 precursors didn't decompose below 650 °C. Most of the processes that grew the metal burn the ligands of Ru, Rh or Ir, and none confirms the model's growth from a chloride, or of a silicide or an aluminide.", "Against the tabulated enthalpies of 26 whole reactions of 12 precursors (halides, carbonyls and RuO₄), for each molecule of precursor, the mean absolute error was 1.57 eV (47% of the mean size) in rev-vdW-DF2, 1.59 (47%) in r²SCAN+rVV10, 1.94 (57%) in optB88-vdW and 1.76 (52%) in RPBE. Every one was too far uphill in every method, so the methods' spread doesn't show this error. VASP repeated three of them in all but RPBE, and was a further 0.05 to 0.36 eV uphill (2% to 13% of the error). In rev-vdW-DF2, 93 differences between them of over 0.3 eV (5.1 on average) were 15% off, and 95% had the right sign. So rev-vdW-DF2 missed our pass mark (0.5 eV and 15%). For 3 that burn two precursors' ligands, the mean absolute error was 5.53 eV (8.9% of the mean size) in rev-vdW-DF2, 4.46 (7.1%) in r²SCAN+rVV10, 5.67 (9.1%) in optB88-vdW and 4.88 (7.8%) in RPBE. So rev-vdW-DF2 missed our pass mark (the same).", "Against 15 barriers of small molecules on Ru, Rh, Ir and NiAl, derived from measurements (three are those of functionals that match molecular beams, one of them RPBE), the mean absolute error was 0.41 eV (46% of the mean size) in rev-vdW-DF2, 0.50 (55%) in r²SCAN+rVV10, 0.35 (39%) in optB88-vdW and 0.16 (18%) in RPBE. On average rev-vdW-DF2 put the 7 from the gas 0.56 eV (77%) too low, the 5 splittings on the surface 0.29 eV (31%) too low and the 3 recombinations 0.28 eV (22%) too high. In rev-vdW-DF2, 29 differences between them of over 0.2 eV (0.87 on average) were 58% off, and 86% had the right sign. So rev-vdW-DF2 missed our pass mark (0.2 eV and 25%, with differences under 50% off and 85% right in sign). RPBE met it. Trends between faces are barely tested. No measured case had a halogen, a precursor or a large ligand, or was on Mo or a silicide.", "Against 9 binding energies of H, O and small molecules on Ru, Rh and Ir, derived from measurements, the mean absolute error was 0.33 eV (29% of the mean size) in rev-vdW-DF2, 0.49 (43%) in r²SCAN+rVV10, 0.33 (29%) in optB88-vdW and 0.29 (25%) in RPBE. In rev-vdW-DF2, all of them were too strong. RPBE's error is mostly that of NH₃ and two alkanes, which it binds too weakly or not at all. In rev-vdW-DF2, 7 differences between them of over 0.2 eV (0.61 on average) were 25% off, and 100% had the right sign. So rev-vdW-DF2 missed our pass mark (0.2 eV and 25%, with differences under 50% off and 85% right in sign). Trends between faces are barely tested. No measured case had a halogen, a precursor or a large ligand, or was on Mo or a compound."], "this_network": {"fragments": 59, "steps": {"with a saddle": 81, "with no saddle on their lowest proposed path": 2, "with an estimated top": 2, "dropped, since a fragment of theirs falls apart by itself": 2}, "layers": 16}, "how_steps_are_given": "Each functional's list is the reaction energy and the barrier (electronic, in eV), and log10 of the rate constant per second at 200, 300 and 400 °C. All are for the bare face, and count from reactants that lie apart, so crowding changes them. A rate is the constant times each reactant's coverage, and a landing's is for one site at its dose's pressure. The bonds and the prefactor are rev-vdW-DF2's, and the prefactor goes with the electronic barrier at 300 °C. The lists of fastest steps rank only scissions, chosen transfers and desorption, and not additions or most other reverse steps, which may be faster.", "cycle": {"simulation": "rev-vdW-DF2's at 250 °C", "outcome": "unlimited growth, off the film's composition", "its last cycle's balance for each Ni atom, to two figures, without traces but with side reactions, which an endless supply of gas can make huge": "Ni(CO)4(g) → 0.97 Ni(s) + 4.1 CO(g)", "route": "One closed route along that cycle's net flows, for one unit of Ni. Others run beside it, so its net reaction needn't be the balance. On balance this route takes up no Si2Cl6 and H2.", "net": {"reaction": "Ni(CO)4(g) → Ni(s) + 4 CO(g)", "electronic energy, and free energy at 200, 300 and 400 °C with each gas at 1 bar, in eV": {"rev-vdW-DF2": [2.85, 0.69, 0.28, -0.12], "r²SCAN+rVV10": [2.96, 0.81, 0.4, 0.0], "optB88-vdW": [2.76, 0.6, 0.19, -0.21], "RPBE": [2.65, 0.5, 0.09, -0.31]}, "agreement": "The functionals agree on the sign at 300 °C, where they differ by up to 0.31 eV, or 129% of its mean size.", "by_other_methods": {"about": "Enthalpy at 298 K, partly from measurement. The gases and the solid's free atoms are in each method, in Gaussians, with rev-vdW-DF2's vibrations. The atoms condense by their elements' measured enthalpies of sublimation (CRC Handbook, 2000), and a compound forms from its elements in rev-vdW-DF2. It has no spin–orbit coupling, whose lowering of a heavy atom would put deposition further downhill. No rate or simulation uses it. Against the tabulated enthalpies of 12 reductions of gaseous halides and oxides by H₂, the mean absolute error was 0.46 eV (20% of the mean size) in ωB97M-V, 0.55 (23%) in ωB97M(2) and 0.35 (15%) in CCSD(T). So ωB97M-V missed our pass mark (0.5 eV and 15%). On the 26 reactions by which the slabs' methods were checked, the mean absolute error was 0.72 eV (21% of the mean size) in ωB97M-V, 0.85 (25%) in ωB97M(2) and 0.32 (9.4%) in CCSD(T). On the 3 that burn ligands, the mean absolute error was 1.68 eV (2.7% of the mean size) in ωB97M-V, 1.68 (2.7%) in ωB97M(2) and 0.32 (2.1%) in CCSD(T) (on the 1 that gave a value). No scored case had Rh or Ir. The double hybrid ωB97M(2) can break down on Ni and Co complexes: it gives 4.0 eV for Ni(CO)4 → Ni + 4 CO, over twice CCSD(T)'s 1.9. No scored case had Co.", "enthalpy_at_25_°C_eV": {"CCSD(T)": 1.86, "ωB97M-V": 0.74, "ωB97M(2)": 4.01}}}, "doses": [{"dose": "Ni(CO)4", "sum": "Ni(CO)4(g) → Ni(CO)* + 3 CO(g)", "steps": [{"step": "Ni(CO)4(g) → Ni(CO)4*", "rev-vdW-DF2": [-0.37, 0.0, 3.8, 3.6, 3.4], "r²SCAN+rVV10": [-0.43, 0.0, 3.8, 3.7, 3.7], "optB88-vdW": [-0.5, 0.0, 3.8, 3.7, 3.7], "RPBE": [0.2, 0.2, -2.0, -1.4, -0.9]}, {"step": "Ni(CO)4* → Ni(CO)3* + CO*", "rev-vdW-DF2": [-0.16, 0.44, 7.4, 8.1, 8.7], "r²SCAN+rVV10": [-0.22, 0.42, 7.6, 8.3, 8.8], "optB88-vdW": [-0.1, 0.51, 6.7, 7.5, 8.1], "RPBE": [0.28, 0.98, 1.6, 3.4, 4.6], "bonds_at_the_saddle": "Ni–C 2.29 Å", "log10_prefactor": 12.0}, {"step": "Ni(CO)3* → Ni(CO)2* + CO*", "rev-vdW-DF2": [0.33, 0.33, 9.5, 10.0, 10.3], "r²SCAN+rVV10": [0.37, 0.37, 8.7, 9.3, 9.8], "optB88-vdW": [0.31, 0.31, 9.7, 10.2, 10.5], "RPBE": [0.21, 0.24, 9.9, 10.3, 10.6], "bonds_at_the_saddle": "Ni–C 2.64 Å", "log10_prefactor": 12.9}, {"step": "Ni(CO)2* → Ni(CO)* + CO*", "rev-vdW-DF2": [0.45, 0.72, 4.9, 6.2, 7.1], "r²SCAN+rVV10": [0.37, 0.67, 5.4, 6.6, 7.4], "optB88-vdW": [0.51, 0.79, 4.1, 5.5, 6.5], "RPBE": [0.41, 0.74, 4.5, 5.9, 6.9], "bonds_at_the_saddle": "Ni–C 2.32 Å", "log10_prefactor": 12.5}, {"step": "CO* → CO(g)", "times": "3", "rev-vdW-DF2": [0.26, 0.26, 13.0, 13.1, 13.1], "r²SCAN+rVV10": [0.31, 0.31, 12.6, 13.0, 13.1], "optB88-vdW": [0.27, 0.27, 13.0, 13.1, 13.1], "RPBE": [-0.03, 0.0, 13.0, 13.1, 13.1], "log10_prefactor": 15.4}]}, {"dose": "Si2Cl6", "sum": "Ni(CO)* → Ni(s) + CO(g)", "steps": [{"step": "Ni(CO)* → Ni* + CO*", "note": "Its lowest proposed path had no saddle. Any further barrier is the height of a pose on that path over the lowest one.", "rev-vdW-DF2": [1.27, 1.35, -1.1, 1.5, 3.3], "r²SCAN+rVV10": [1.35, 1.49, -2.6, 0.3, 2.3], "optB88-vdW": [1.24, 1.3, -0.6, 1.9, 3.6], "RPBE": [1.28, 1.38, -1.4, 1.2, 3.1], "log10_prefactor": 13.3}, {"step": "CO* → CO(g)", "values": "as above"}, {"step": "Ni* → Ni(s)", "reaction_energy_eV": {"rev-vdW-DF2": 0.28, "r²SCAN+rVV10": 0.28, "optB88-vdW": 0.23, "RPBE": 0.4}}]}]}, "competing_reactions": {"fastest_steps_of_each_reactant_and_ligand": {"Ni(CO)4*": [{"step": "Ni(CO)4* → Ni(CO)4(g)", "rev-vdW-DF2": [0.37, 0.37, 12.7, 13.1, 13.1], "r²SCAN+rVV10": [0.43, 0.43, 12.1, 12.7, 13.1], "optB88-vdW": [0.5, 0.5, 11.4, 12.1, 12.6], "RPBE": [-0.2, 0.0, 13.0, 13.1, 13.1], "log10_prefactor": 16.4}, {"step": "Ni(CO)4* → Ni(CO)3* + CO*", "values": "as above"}], "Si2Cl6*": [{"step": "Si2Cl6* → Si2Cl6(g)", "rev-vdW-DF2": [0.49, 0.49, 12.4, 13.1, 13.1], "r²SCAN+rVV10": [0.51, 0.51, 12.2, 13.0, 13.1], "optB88-vdW": [0.65, 0.65, 10.7, 11.7, 12.4], "RPBE": [-0.38, 0.0, 13.0, 13.1, 13.1], "log10_prefactor": 17.4}, {"step": "Si2Cl6* → SiCl2SiCl3* + Cl*", "rev-vdW-DF2": [-1.06, 5.7, 6.9, 7.7], "r²SCAN+rVV10": [-1.15, 0.8, 3.9, 5.4, 6.4], "optB88-vdW": [-1.06, 0.64, 5.6, 6.8, 7.6], "RPBE": [-0.78, 1.09, 0.8, 2.8, 4.2], "bonds_at_the_saddle": "Si–Cl 2.16 Å", "log10_prefactor": 12.4}, {"step": "Si2Cl6* → 2 SiCl3*", "note": "Its top isn't a converged saddle, but is held where a learned potential's was.", "rev-vdW-DF2": [-1.41, 2.0, 3.9, 5.2], "r²SCAN+rVV10": [-1.57, 1.26, -0.4, 1.9, 3.5], "optB88-vdW": [-1.39, 1.04, 1.9, 3.8, 5.1], "RPBE": [-0.98, 1.57, -3.8, -0.9, 1.2], "log10_prefactor": 12.9}], "H2*": [{"step": "H2* → H2(g)", "rev-vdW-DF2": [0.05, 0.05, 11.3, 11.2, 11.1], "r²SCAN+rVV10": [0.04, 0.04, 11.4, 11.3, 11.2], "optB88-vdW": [0.06, 0.06, 11.1, 11.1, 11.0], "RPBE": [-0.02, 0.0, 12.0, 11.8, 11.6], "log10_prefactor": 11.6}, {"step": "H2* → 2 H*", "rev-vdW-DF2": [-0.52, 0.8, 1.8, 3.0, 3.9], "r²SCAN+rVV10": [-0.79, 0.79, 1.9, 3.2, 4.0], "optB88-vdW": [-0.54, 0.83, 1.5, 2.8, 3.7], "RPBE": [-0.45, 0.91, 0.6, 2.1, 3.1], "bonds_at_the_saddle": "H–H 1.08 Å", "log10_prefactor": 10.1}], "CO*": [{"step": "CO* → CO(g)", "values": "as above"}, {"step": "CO* → C* + O*", "rev-vdW-DF2": [0.62, 1.52, -4.0, -1.3, 0.7], "r²SCAN+rVV10": [0.91, 1.75, -6.4, -3.2, -1.0], "optB88-vdW": [0.46, 1.42, -3.0, -0.4, 1.4], "RPBE": [0.69, 1.74, -6.3, -3.1, -0.9], "bonds_at_the_saddle": "C–O 2.42 Å", "log10_prefactor": 12.1}]}, "the_precursor_alone": {"about": "One dose and purge of the precursor on the clean face at 400 °C, in rev-vdW-DF2's simulation.", "gases_given_off_less_taken_up_per_nm2": {"CO(g)": 8.9, "Ni(CO)4(g)": -2.2}, "left_on_each_nm2": {"Si*": 1.4}, "one_of_its_routes": "NiSi2(s) + Ni(CO)4(g) → 2 NiSi(s) + 4 CO(g)", "steps": [{"step": "Ni(CO)4(g) → Ni(CO)4*", "values": "as above"}, {"step": "Ni(CO)4* → Ni(CO)3* + CO*", "values": "as above"}, {"step": "Ni(CO)3* → Ni(CO)2* + CO*", "values": "as above"}, {"step": "Ni(CO)2* → Ni(CO)* + CO*", "values": "as above"}, {"step": "Ni(CO)* → Ni* + CO*", "values": "as above"}, {"step": "CO* → CO(g)", "times": "4", "values": "as above"}, {"step": "Ni* → Ni(s)", "values": "as above"}, {"step": "NiSi2(s) → NiSi(s) + Si*", "times": "2", "reaction_energy_eV": {"rev-vdW-DF2": 0.1, "r²SCAN+rVV10": 0.3, "optB88-vdW": -0.01, "RPBE": 0.04}}, {"step": "1/2 Ni(s) + Si* → 1/2 NiSi2(s)", "times": "2", "reaction_energy_eV": {"rev-vdW-DF2": -0.59, "r²SCAN+rVV10": -0.73, "optB88-vdW": -0.47, "RPBE": -0.49}}]}, "by_thermodynamics": {"about": "Each reactant's most favourable overall reaction by itself or with the film, whatever its rate, among the calculated solids and this network's gases, by rev-vdW-DF2's free energy at 300 °C.", "Ni(CO)4": {"reaction": "7 NiSi2(s) + Ni(CO)4(g) → 8 NiSi(s) + 2 SiO2(s) + 4 SiC(s)", "electronic energy, and free energy at 200, 300 and 400 °C with each gas at 1 bar, in eV": {"rev-vdW-DF2": [-14.94, -12.99, -12.59, -12.2], "r²SCAN+rVV10": [-15.84, -13.89, -13.49, -13.09], "optB88-vdW": [-15.77, -13.82, -13.42, -13.03], "RPBE": [-11.51, -9.56, -9.16, -8.76]}, "agreement": "The functionals agree on the sign at 300 °C, where they differ by up to 4.33 eV, or 36% of its mean size."}, "Si2Cl6": {"reaction": "Si2Cl6(g) → 1/2 Si(s) + 3/2 SiCl4(g)", "electronic energy, and free energy at 200, 300 and 400 °C with each gas at 1 bar, in eV": {"rev-vdW-DF2": [-0.11, -0.37, -0.41, -0.46], "r²SCAN+rVV10": [-0.16, -0.42, -0.46, -0.51], "optB88-vdW": [-0.07, -0.33, -0.38, -0.42], "RPBE": [-0.11, -0.38, -0.42, -0.47]}, "agreement": "The functionals agree on the sign at 300 °C, where they differ by up to 0.08 eV, or 19% of its mean size."}, "H2": "none"}, "decomposition_in_the_gas": {"method": "Single points in Gaussian bases in our DFT code, on PBE0-D3(BJ) structures, for the single steps that a search with the learned potential OrbMol-v2 found likeliest. Saddles have transition-state theory's rates, and bonds that break without one a ceiling, from rejoining at every collision. The rates are for 10 Pa of the vapour in 100 Pa of N2, and are forward ones alone, so less is lost where the products rejoin. Surfaces, chains and routes of several steps aren't counted, and can be far faster. Against 5 measured rates of silanes' and aluminium alkyls' eliminations at high pressure, the rates were off by a mean factor of 18.1 in ωB97M-V, 19.8 in PBE0-D3(BJ) and 86.0 in r²SCAN-D4. As free-energy barriers, in ωB97M-V, 8 differences between them of over 0.2 eV (0.68 on average) were 29% off, and 100% had the right sign. So ωB97M-V missed our pass mark (tenfold, with differences under 50% off and 85% right in sign). No transition metal's rate was checked, nor the slowing at low pressure. These rates aren't in the simulation.", "Ni(CO)4": {"fastest_at_400_°C": "Ni(CO)4 → Ni(CO)3 + CO", "doubts": ["Some of these results are doubtful; see the notes after them."], "log10 of a ceiling on the calculated channels' forward rate per second at 200, 300 and 400 °C": {"ωB97M-V": [4.4, 5.4, 6.0], "PBE0-D3(BJ)": [3.4, 4.7, 5.5], "r²SCAN-D4": [1.8, 3.6, 4.7], "ωB97M(2)": [0.3, 2.5, 3.9], "CCSD(T)": [2.6, 4.2, 5.1]}, "notes_on_the_results": {"doubts": ["ωB97M-V's energy of Ni(CO)4 → Ni(CO)3 + CO is 29 kJ/mol below CCSD(T)'s 131 (both electronic), so the main value is unsure."]}}, "Si2Cl6": {"fastest_at_400_°C": "Si2Cl6 → SiCl4 + SiCl2", "log10 of the calculated channels' forward rate per second at 200, 300 and 400 °C": {"ωB97M-V": [-7.2, -3.5, -1.0], "PBE0-D3(BJ)": [-7.7, -3.9, -1.3], "r²SCAN-D4": [-7.7, -4.0, -1.3], "ωB97M(2)": [-8.3, -4.4, -1.7], "CCSD(T)": [-8.8, -4.8, -2.1]}}, "H2": {"fastest_at_400_°C": "H2 → 2 H", "log10 of a ceiling on the calculated channels' forward rate per second at 200, 300 and 400 °C": {"ωB97M-V": [-39.8, -31.6, -25.8], "PBE0-D3(BJ)": [-38.0, -30.1, -24.5], "r²SCAN-D4": [-39.4, -31.3, -25.6], "ωB97M(2)": [-39.8, -31.6, -25.8], "CCSD(T)": [-40.2, -31.9, -26.1]}}}}, "simulated_growth": {"about": "Simulated every 25 °C. Growth is the metal's atoms a nm² in the last cycle, and counts from 0.15. It's unlimited, as in chemical vapour deposition, if it's over 30 or if a dose of the precursor by itself still deposits over a quarter as much after 200 to 1,900 s of it, on the shared steps, which lack any traps or routes that this cycle's add. That deposit may then still be changing, by tenfold or more. What one reactant deposits otherwise is named at about that share, and etching is a net loss of the metal. Such rates assume an endless supply of gas. Self-limited growth needn't be saturated, since the cycle may clear the residues that stop a reactant by itself. A window is where growth is self-limited, the metal's share of the deposit is within 9 at.% of the film's, the precursor doesn't go on depositing with its residues, and no foreign solid is named. One is named only if it's favoured at the end of every dose (in unlimited growth, of the precursor's), among the elements and the incomplete set of compounds, nearly all binary, that were calculated. The face also has to hold over one atom a nm² of each of its foreign elements, even if only in whole ligands, so a solid may be favoured within a window too. Of several, the one that gains most for each of its atoms is named, though another may be more stable. All four functionals put every checked deposition from a halide, a carbonyl or RuO4 too far uphill, by about half of its enthalpy's mean size, so a lack of growth, or etching, may be false even where they agree.", "doubt": "Any metal from the precursor by itself grows at this compound face's rates, though it would soon cover the face, so such growth may be false. The precursor's carbon has no sink in the model's main runs, so any that stays shuts the face, and limits the growth by assumption. A lack of deposition by the precursor alone, or a window's upper end, is therefore no sign that it's stable. In the other limit, if its carbon can also become graphite with no barrier, which may be too easy, the precursor alone first goes on depositing at 275 °C in rev-vdW-DF2. Only bare C atoms and chains become graphite, so any other fragments can jam the face, and delay that by over 100 K. Near or below the simulated amounts of Ni*, DFT's layers rebuild the face or react, so their saturation is unsure, and a real face may go on reacting.", "rev-vdW-DF2": {"outcomes": {"50 to 100 °C": "no growth of NiSi2", "125 to 150 °C": "no growth of NiSi2, with solid SiO2 favoured", "175 to 225 °C": "no growth of NiSi2", "250 to 650 °C": "unlimited growth, off the film's composition"}, "°C": [100, 150, 200, 250, 300, 350, 400], "Ni in a cycle": [0, 0.1, 0.022, 0.29, 0.69, 1.2, 2.0], "Si in a cycle": [0, 0, 0, 0, 0.011, 0.059, 0.25], "Ni from the precursor alone, with no sink for its carbon": [0, 0, 0.03, 0.12, 0.6, 1.2, 2.0], "Ni from the precursor alone, if its residues can form solids, and its carbon graphite, with no barrier": [0, 0, 0.03, 0.12, 0.6, 1.2, 2.0], "still_changing_in_the_last_cycle": "175 to 225 °C", "earlier_cycles_that_did_grow_where_the_last_doesn't,_if_ten_or_more": {"175 °C": 36, "200 °C": 22, "225 °C": 19}, "C left in broken ligands by its first dose": [0, 0, 0, 0, 0, 0, 0], "at_225_°C_where_the_cycles_give_no_growth": {"left_on_each_nm2": {"Ni*": 16, "NiCl*": 3.1, "Ni(CO)*": 2.2, "Cl*": 0.59}, "most_limiting_step": "Ni(CO)4* → Ni(CO)3* + CO*, in the dose and purge of Ni(CO)4. Its barrier on the bare face is 0.44 eV. Made ten times faster both ways, it raises the growth a few cycles later from 0.1 to 0.26, the most of 5 tried that pile up no residue. Over the last 20 of 200 more cycles the mean growth is 0.26 with that haste, and 0.11 without."}}, "r²SCAN+rVV10": {"outcomes": {"50 to 125 °C": "no growth of NiSi2", "150 to 175 °C": "no growth of NiSi2, with solid SiO2 favoured", "200 to 225 °C": "no growth of NiSi2", "250 to 650 °C": "unlimited growth, off the film's composition"}, "°C": [100, 150, 200, 250, 300, 350, 400], "Ni in a cycle": [0, 0.0072, 0.032, 0.23, 1.1, 2.0, 4.6], "Si in a cycle": [0, 0, 0, 0, 0, 0.0086, 0.038], "Ni from the precursor alone, with no sink for its carbon": [0, 0, 0.018, 0.082, 0.62, 2.0, 4.6], "Ni from the precursor alone, if its residues can form solids, and its carbon graphite, with no barrier": [0, 0, 0.018, 0.082, 0.62, 2.0, 4.6], "earlier_cycles_that_did_grow_where_the_last_doesn't,_if_ten_or_more": {"200 °C": 36, "225 °C": 16}, "C left in broken ligands by its first dose": [0, 0, 0, 0, 0, 0, 0], "at_225_°C_where_the_cycles_give_no_growth": {"left_on_each_nm2": {"Ni*": 16, "Ni(CO)*": 4.7, "NiCl*": 1.2, "H*": 1.1}, "most_limiting_step": "CO* → CO(g), in the dose and purge of Ni(CO)4. Its barrier on the bare face is 0.31 eV. Made ten times faster both ways, it raises the growth a few cycles later from 0.069 to 0.18, the most of 5 tried that pile up no residue. Over the last 20 of 200 more cycles the mean growth is 0.16 with that haste, and 0.07 without."}}, "optB88-vdW": {"outcomes": {"50 to 100 °C": "no growth of NiSi2", "125 °C": "no growth of NiSi2, with solid SiO2 favoured", "150 to 175 °C": "no growth of NiSi2", "200 to 650 °C": "unlimited growth, off the film's composition"}, "°C": [100, 150, 200, 250, 300, 350, 400], "Ni in a cycle": [0.0076, 0.005, 0.18, 0.96, 1.7, 3.8, 5.4], "Si in a cycle": [0, 0, 0, 0, 0.015, 0.087, 0.37], "Ni from the precursor alone, with no sink for its carbon": [0, 0.0057, 0.063, 0.55, 1.7, 3.8, 5.4], "Ni from the precursor alone, if its residues can form solids, and its carbon graphite, with no barrier": [0, 0.0057, 0.063, 0.55, 1.7, 3.8, 5.4], "still_changing_in_the_last_cycle": "100 to 175 °C", "earlier_cycles_that_did_grow_where_the_last_doesn't,_if_ten_or_more": {"150 °C": 30, "175 °C": 19}, "C left in broken ligands by its first dose": [0, 0, 0, 0, 0, 0, 0], "at_175_°C_where_the_cycles_give_no_growth": {"left_on_each_nm2": {"Ni*": 16, "Ni(CO)*": 4.4, "NiCl*": 2.7, "Cl*": 1.5}, "most_limiting_step": "CO* → CO(g), in the dose and purge of Ni(CO)4. Its barrier on the bare face is 0.27 eV. Made ten times faster both ways, it raises the growth a few cycles later from 0.042 to 0.12, the most of 5 tried that pile up no residue. Over the last 20 of 200 more cycles the mean growth is 0.11 with that haste, and 0.047 without."}}, "RPBE": {"outcomes": {"50 to 650 °C": "no growth of NiSi2"}, "°C": [100, 150, 200, 250, 300, 350, 400], "Ni in a cycle": [0, 0, 0, 0, 0, 0, 0], "Si in a cycle": [0, 0, 0, 0, 0, 0, 0], "Ni from the precursor alone, with no sink for its carbon": [0, 0, 0, 0, 0, 0, 0], "Ni from the precursor alone, if its residues can form solids, and its carbon graphite, with no barrier": [0, 0, 0, 0, 0, 0, 0], "C left in broken ligands by its first dose": [0, 0, 0, 0, 0, 0, 0], "at_400_°C_where_the_cycles_give_no_growth": {"left_on_each_nm2": {"Si*": 1.5}, "most_limiting_step": "Ni(CO)4* → Ni(CO)3* + CO*, in the dose and purge of Ni(CO)4. Its barrier on the bare face is 0.98 eV. Made ten times faster both ways, it raises the growth a few cycles later from 1e-08 to 1e-07, the most of 6 tried that pile up no residue. Over the last 20 of 200 more cycles the mean growth is 1e-07 with that haste, and 1e-08 without."}}, "rev-vdW-DF2, if every adsorbate crowds every other": {"50 to 100 °C": "no growth of NiSi2", "125 °C": "no growth of NiSi2, with solid SiO2 favoured", "150 to 350 °C": "no growth of NiSi2", "375 to 650 °C": "self-limited growth, off the film's composition"}, "rev-vdW-DF2, if a metal atom can join or leave the film with one halogen, as at a kink": {"50 to 100 °C": "no growth of NiSi2", "125 to 150 °C": "no growth of NiSi2, with solid SiO2 favoured", "175 to 225 °C": "no growth of NiSi2", "250 to 650 °C": "unlimited growth, off the film's composition"}}, "one_simulated_cycle": {"about": "Cycle 100 of rev-vdW-DF2's simulation at 250 °C, on each nm². Only the largest amounts are given.", "doses": [{"dose": "Ni(CO)4", "gases_given_off_less_taken_up": {"CO(g)": 0.61, "Ni(CO)4(g)": -0.29, "H2(g)": 0.011}, "left_after_its_purge": {"Ni*": 16, "NiCl*": 3.2, "Ni(CO)*": 1.7, "Cl*": 0.62}, "change_in_solids": {"Ni(s)": -0.27}}, {"dose": "Si2Cl6", "gases_given_off_less_taken_up": {"CO(g)": 0.32, "H2(g)": 0.0064}, "left_after_its_purge": {"Ni*": 16, "NiCl*": 3.2, "Ni(CO)*": 1.4, "Cl*": 0.62}, "change_in_solids": {"Ni(s)": 0.31}}, {"dose": "H2", "gases_given_off_less_taken_up": {"CO(g)": 0.24, "H2(g)": -0.019}, "left_after_its_purge": {"Ni*": 16, "NiCl*": 3.2, "Ni(CO)*": 1.1, "Cl*": 0.62}, "change_in_solids": {"Ni(s)": 0.25}}], "atoms_still_piling_up_in_each_cycle": {"Cl": 0.0054, "Ni": 0.0052}}, "simulated_window_up_to_400_°C": {"rev-vdW-DF2": "none", "r²SCAN+rVV10": "none", "optB88-vdW": "none", "RPBE": "none", "agreement": "No functional has one.", "rev-vdW-DF2, if every adsorbate crowds every other": "none", "rev-vdW-DF2, if a metal atom can join or leave the film with one halogen, as at a kink": "none"}}